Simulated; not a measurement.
{"formula": "Nb2PtAu", "space_group": "Cmmm", "property": "orbital make-up of the electronic states", "method": {"name": "r²SCAN, with Löwdin's projections of the states", "program": "our DFT code", "known_error": "In our tests on 61 crystals, our DFT code and VASP agreed within 0.05 eV on a centre and 1 point on a share nine times in ten, but another choice of orbitals often changes a share by 10 to 60% of itself, and typically moves a centre by 0.1 eV, or by 0.3 for an early metal's d and 0.7 for a metal's p."}, "notes": ["Our DFT code projects the states on free atoms' orbitals, made orthogonal by Löwdin's method, and our own script averages over energy, so counts and shares are approximate.", "A shell's centre is the mean energy of the middle 80% of its filled states, over all its element's atoms, and its marks are the means around their 10% and 90% points. Its count includes its share of the bonds, so a formally empty shell has one too.", "Energies are from the Fermi level, and states are counted down to −12 eV, or −17 for Nb 4d. A shell may have gaps between its marks, so its centre is a mean and needn't be a level. Weight in a distant band can pull a mark far out, and the centre too.", "Densities of states are of both spins, and are converged to about 5%, except beside narrow peaks and in dips. Those at the Fermi level are averaged over about 0.1 eV, so beside a steep edge they take in its tail.", "The rest of the states lies in shells that aren't named, such as most elements' outer s, or in no orbital, as between the atoms. Most metals' empty p shells aren't projected on, so their neighbours' counts and shares take in part of that weight.", "These states are calculated without spin–orbit coupling, which would split Au 5d and Pt 5d."], "values": {"filled_shells": {"Nb 4d": {"electrons_per_atom": 4.3, "centre_eV": -2.46, "lower_mark_eV": -6.1, "upper_mark_eV": -0.5}, "Pt 5d": {"electrons_per_atom": 8.8, "centre_eV": -4.08, "lower_mark_eV": -6.0, "upper_mark_eV": -2.1}, "Au 5d": {"electrons_per_atom": 9.5, "centre_eV": -5.66, "lower_mark_eV": -6.8, "upper_mark_eV": -3.3}}, "states_at_the_fermi_level_per_eV_per_atom": 0.54, "mean_states_per_eV_per_atom_in_ranges_from_the_fermi_level": {"−1.5 to 0 eV": 0.75, "−0.3 to 0 eV": 0.52, "0 to 0.3 eV": 0.67, "0 to 1.5 eV": 0.73}, "shares_at_the_fermi_level_percent": {"Nb 4d": 68, "Pt 5d": 14, "Au 5d": 7, "the rest": 11}, "states_at_the_fermi_level_per_eV_per_atom_of_its_element": {"Nb 4d": 0.74, "Pt 5d": 0.3, "Au 5d": 0.15}}, "structure": {"cell": {"a": 5.648, "b": 8.357, "c": 2.832}, "sites": [["Nb", "4e", 0.25, 0.25, 0], ["Pt", "2c", 0.5, 0, 0.5], ["Au", "2d", 0, 0, 0.5]], "relaxed_in": "r²SCAN", "starting_structure": "a calculated one from the Alexandria database"}, "ground_state": {"method": "r²SCAN", "program": "our DFT code", "energy_above_hull_meV_per_atom": 36, "magnetic_order": "none"}, "notes_on_the_results": {"notes": ["Within 1.5 eV of the Fermi level the density of states, per eV and atom and averaged over about 0.1 eV, is highest (1.09) at +0.95 eV. It stays above half of that from −0.03 to +1.18 eV. Within 1.5 eV of the Fermi level it is lowest (0.34) at +1.40 eV."]}, "run_times": {"this_property": ["Our DFT code, r²SCAN single point with density of states (4 atoms, 832 k-points, 4,508-point k-mesh for the density of states): 30 s on 4 vCPUs (AMD EPYC)."]}}